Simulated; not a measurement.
{"formula": "AgCuF3", "space_group": "C2/c", "property": "relaxed structure and formation energy", "method": {"name": "r²SCAN+U (U = 3 eV on Cu)", "program": "dft", "known_error": "On oxides, oxysalts and halides of mono- and divalent Cu in our tests, each left out of the fit of its elements' energies, it missed measured formation enthalpies by 0.02 eV per atom on average. Its competing phases and elements may have used one too. Put on one zero, their energies agreed within 0.13 meV per atom in nine of ten, but about one magnetic run in fifty ended in another state."}, "notes": ["A learned potential took the relaxation's first steps, and DFT finished it. No distortion of lower symmetry was looked for, except any that an order of spins or orbitals brings, so the crystal may be unstable against one.", "The hull is built from a list of measured and predicted phases of these elements, in the same method. Most of those were relaxed by a learned potential and then loosely by DFT, which in a few left the potential's cell as it was.", "The energies of the metals with a U, and of O₂, F₂ and Cl₂, each have a shift that is fitted to measured formation enthalpies.", "A label such as F1 counts that element's sites, in the structure's order.", "The formation energy is relative to fcc Ag, Cu's fitted energy and F₂'s fitted energy.", "Its gap is called direct or indirect in the zone of the magnetic cell, which is twice as large as the crystal's primitive cell and folds its bands.", "In our tests on five chlorides and bromides, the gap in r²SCAN with a U was up to 1.5 eV too narrow. We have tested no fluoride, whose gap may be several eV too narrow.", "r²SCAN+U can choose the wrong magnetic order, or give one to a crystal that really has none.", "Where Cu is beyond divalent, the gap and the moments can be false: r²SCAN with a U gave both to LaCuO₃, whose films are paramagnetic metals (Wang et al., arXiv:2504.07369, 2025).", "With a U, an order of the d orbitals can distort a crystal far more than it really does."], "caution": "Some of these results are doubtful; see the notes after them.", "values": {"formation_energy_eV_per_atom": -1.607, "energy_above_hull_meV_per_atom": 1, "band_gap_eV": 2.23, "gap_is_direct": false, "least_direct_gap_eV": 2.3, "density_g_per_cm3": 6.12, "volume_Å3_per_atom": 12.4, "magnetic_order": "antiferromagnetic", "kind_of_order_is_decided_in_this_method": true, "net_moment_μB_per_formula_unit": 0.0, "dimensions_of_bonding": 3, "is_polar": false, "nearest_neighbours_Å": {"Cu–F": 1.89, "Ag–F": 2.36}, "neighbours": {"Ag": "7 F (5 at 2.36 to 2.52 and 2 at 2.91 Å) [4 more F at 3.06 to 3.07 Å]", "Cu": "6 F (2 at 1.89, 2 at 1.97 and 2 at 2.24 Å) [CuF₆ octahedron, uneven bonds]", "F1": "2 Cu at 1.97 Å (147° apart) and 3 Ag (1 at 2.36 and 2 at 2.91 Å)", "F2": "2 Cu at 1.89 and 2.24 Å (158° apart) and 2 Ag at 2.50 and 2.52 Å"}, "shortest_distances_of_other_pairs_Å": {"Ag–Cu": 3.41, "Cu–Cu": 3.77, "Ag–Ag": 3.77}, "lowest_mixture_of_other_formulas": [{"formula": "Ag2CuF4", "space_group": "P2_1/c", "share_of_atoms": 0.7, "formation_energy_eV_per_atom": -1.491, "structure_is_from": "our own calculations"}, {"formula": "CuF2", "space_group": "P2_1/c", "share_of_atoms": 0.3, "formation_energy_eV_per_atom": -1.878, "structure_is_from": "the Materials Project"}], "energy_above_that_mixture_meV_per_atom": 1}, "structure": {"cell": {"a": 9.428, "b": 5.765, "c": 5.698, "beta": 126.81}, "sites": [["Ag", "4e", 0, 0.2437, 0.25], ["Cu", "4c", 0.25, 0.25, 0], ["F", "4e", 0, 0.6537, 0.25], ["F", "8f", 0.1992, 0.023, 0.1787]], "relaxed_in": "r²SCAN+U (U = 3 eV on Cu)", "before_relaxation": {"source": "a calculated one from the Materials Project", "space_group": "R-3c", "cell": {"a": 5.591, "c": 13.408}, "sites": [["Ag", "6a", 0, 0, 0.25], ["Cu", "6b", 0, 0, 0], ["F", "18e", 0.432, 0, 0.25]]}}, "notes_on_the_results": {"notes": ["The crystal's relaxation began in space group R-3c with 10 atoms in the primitive cell, and didn't keep that symmetry.", "Through its 7 F, Ag shares edges with 4 Ag and 6 Cu, and corners with 2 Ag and 2 Cu. Through its 6 F, Cu shares edges with 6 Ag, and corners with 2 Ag and 6 Cu (Cu–F–Cu 147 to 158°).", "Another structure of this formula, one from the Materials Project in space group P-1, is level with the crystal, and has nearly the same volume.", "Occupations of the d shells' natural orbitals, out of 1 for each spin, with U = 3 eV on Cu: Cu, majority 1.00 × 3, 0.99 × 2 and minority 1.00 × 3, 0.99, 0.22.", "The electrons with a U may settle in several states, and this is the lowest that a search found in this cell. The orbitals with a U have less symmetry than the starting structure, and the atoms were free to follow."]}, "run_times": {"relaxation_and_ground_state": ["r²SCAN+U single point (10 atoms, 4×4×4 k-mesh, spin-polarised): 10 s on 4 vCPUs (AMD EPYC).", "r²SCAN+U search for the lowest filling of the orbitals, 3 runs (spin-polarised, light settings): from 13 s (20 atoms, 12 k-points) to 69 s (10 atoms, 3×3×3 k-mesh) on 4 vCPUs (AMD EPYC), summing to 1.8 min.", "r²SCAN+U single point, 17 runs: from 7 s (10 atoms, 4×4×4 k-mesh, light settings) to 30 s (20 atoms, 32 k-points, spin-polarised, light settings) on 4 vCPUs (AMD EPYC), summing to 4.5 min.", "r²SCAN+U single point, 4 runs (spin-polarised): from 11 s (20 atoms, 32 k-points, light settings) to 24 s (20 atoms, 150 k-points) on 16 vCPUs (AMD EPYC), summing to 61 s.", "r²SCAN+U relaxation (10 atoms, 4×4×4 k-mesh, spin-polarised, 10 steps): 33 s on 4 vCPUs (AMD EPYC).", "r²SCAN+U relaxation, 2 runs (spin-polarised): 16 s (10 atoms, 72 k-points, 9 steps) and 50 s (20 atoms, 150 k-points, 6 steps) on 16 vCPUs (AMD EPYC).", "r²SCAN+U single point with band energies, 2 runs (20 atoms, 150 k-points, spin-polarised): 28 s (bands at 45 k-points) and 37 s (bands at 97 k-points) on 16 vCPUs (AMD EPYC).", "Together these used 80 vCPU-minutes."]}}